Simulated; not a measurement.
{"formula": "Na3In3RhO8", "space_group": "R-3m", "property": "Bader charges", "method": {"name": "r²SCAN, with Bader's analysis of the density", "program": "our DFT code", "known_error": "In our tests on over 100 crystals, our DFT code's and VASP's mean charges of an element differed by 0.01 e in the median, and by about 0.3 e at most, in perchlorates, where our DFT code's match a calculation with all the electrons."}, "notes": ["Sites are numbered by element in the order of the structure's list, and are given only where an element's atoms differ by 0.05 e or more.", "A Bader charge is not an oxidation state: in a salt it's usually smaller, and in an alloy it also counts how the atoms share the space.", "Our own script averages the atoms' charges, and gives any maximum of the density on a bond between two like atoms of a non-metal or metalloid to those atoms.", "The remaining notes are on the crystal's structure and ground state.", "r²SCAN can choose the wrong magnetic order, or give one to a crystal that really has none."], "caution": "The crystal's structure or ground state is in some doubt; see the notes after the results.", "values": {"mean_charges_e": {"Na": 0.87, "In": 1.89, "Rh": 1.58, "O": -1.23}, "charges_of_unlike_sites_e": {"O1": -1.35, "O2": -1.2}, "mean_basin_volumes_Å3": {"Na": 8.1, "In": 12.2, "Rh": 11.1, "O": 14.9}}, "structure": {"cell": {"a": 6.409, "c": 16.249}, "sites": [["Na", "9d", 0.5, 0, 0.5], ["In", "9e", 0.5, 0, 0], ["Rh", "3a", 0, 0, 0], ["O", "6c", 0, 0, 0.2624], ["O", "18h", 0.1543, 0.8457, 0.0663]], "relaxed_in": "r²SCAN", "starting_structure": "a calculated one from the Alexandria database"}, "ground_state": {"method": "r²SCAN", "program": "our DFT code", "energy_above_hull_meV_per_atom": 29, "magnetic_order": "ferromagnetic", "kind_of_order_is_decided_in_this_method": false}, "notes_on_the_results": {"notes": ["The remaining notes are on the crystal's structure and ground state.", "The magnetic order is undecided, since the lowest states are too close to rank with confidence.", "Without a U, the gap in r²SCAN of a compound with moments on an open d shell can be several times too narrow.", "The ground state leaves out spin–orbit coupling, which is strong on Rh, and can change or remove the moments, and with them the order and any gap."]}, "run_times": {"this_property": ["Our DFT code, r²SCAN single point with Bader charges (15 atoms, 6×6×6 k-mesh, spin-polarised): 90 s on 4 vCPUs (Intel Xeon)."]}}